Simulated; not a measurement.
{"formula": "Ga(SO4)F", "space_group": "C2/c", "property": "large polarons", "method": {"name": "r²SCAN, by Fröhlich's model and Feynman's solution of it, from the band masses, the Born charges and the vibrations at Γ", "program": "dft", "known_error": "In our tests on six simple semiconductors and halides, the electrons' coupling lay within 20% of the value that follows from measurements in five (listed by Devreese, arXiv:cond-mat/0004497) and was half of it in CuCl (whose measured phonon we took from memory), and holes, edges of d or f bands and compounds of Pb, Bi or Po weren't tested."}, "notes": ["Masses are in electron masses, at the polar phonons' energy from each band edge, and α is the Fröhlich coupling. The model leaves out short-range forces, which can trap a carrier whatever its α.", "Here k is in the reciprocal vectors of the cell that is given.", "The remaining notes are on the crystal's structure and ground state.", "The gap in r²SCAN is typically 20 to 30% too narrow, by our tests."], "caution": "Some of these results are doubtful; see the notes after them.", "structure": {"cell": {"a": 7.17, "b": 7.021, "c": 7.179, "beta": 119.77}, "sites": [["Ga", "4c", 0.25, 0.25, 0], ["S", "4e", 0, 0.1336, 0.25], ["O", "8f", 0.0986, 0.261, 0.1606], ["O", "8f", 0.1662, 0.0156, 0.4229], ["F", "4e", 0, 0.6639, 0.25]], "relaxed_in": "r²SCAN", "starting_structure": "a calculated one, made by putting other elements into a structure from the Materials Project or the Crystallography Open Database and relaxing it with the learned potential PET-OMat"}, "values": {"electron_frohlich_coupling": 2.46, "electron_polaron_binding_meV": 168, "electron_polaron_mass_m_e": 0.82, "hole_frohlich_coupling": 5.51, "hole_polaron_binding_meV": null, "hole_polaron_mass_m_e": null, "mean_longitudinal_polar_phonon_meV": 66}, "ground_state": {"method": "r²SCAN", "program": "dft", "energy_above_hull_meV_per_atom": 0, "magnetic_order": "none"}, "notes_on_the_results": {"notes": ["ε∞ is 2.66 and ε₀ is 6.86, and 1/ε∞ − 1/ε₀, as a mean over directions, is 0.230. The longitudinal polar modes that screen most lie between 31 and 156 meV. One mean stands for them only roughly.", "Electrons, at Γ: the conductivity mass is 0.50, and α uses ⟨√m⟩² = 0.51. Summed over the polar modes, α is 2.46, and with a mean phonon of 66 meV the length √(ħ/2mω) is 10.7 Å. The polaron is bound by 168 meV, and its mass is 0.82.", "Holes, at Γ: the conductivity mass is 2.3, and α uses ⟨√m⟩² = 2.5. Summed over the polar modes, α is 5.51, and with a mean phonon of 66 meV the length √(ħ/2mω) is 4.8 Å. The polaron is bound by 401 meV, and its mass is 20. With the band's anisotropy, the coupling is taken to add to the polaron's mass as α = 6.35 would in a round band. By direction and band, the masses run from about 1.2 to 5.0 or more, so one mass stands for them only roughly. The polaron's binding and mass count as no value, since so strongly coupled a carrier may well trap itself and hop, which a large polaron's model doesn't describe. Another valley at the zone-boundary point k = (0.5, 0.5, −0.5), 0.13 eV further from the gap, is left out."]}, "run_times": {"this_property": ["r²SCAN DFPT Γ-point phonons, permittivity and Born charges with their ground state (14 atoms, 72 k-points, further k-points of its own for the field's response): 22 s on 16 vCPUs (AMD EPYC).", "r²SCAN single point with band energies (14 atoms, 72 k-points, bands at 105 k-points): 7 s on 16 vCPUs (AMD EPYC).", "r²SCAN single point with band energies, 3 runs (14 atoms, 72 k-points, bands at 8 k-points): 9 s each on 4 vCPUs (AMD EPYC), summing to 27 s.", "Together these used 9.5 vCPU-minutes."]}}